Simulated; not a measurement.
{"formula": "In(NH3)2F3", "space_group": "C2/m", "property": "band gap", "method": {"name": "HSE06, without phonons or spin–orbit coupling, but for the values that name the coupling", "program": "dft"}, "notes": ["HSE06's band edges were sought on its k-mesh, at points where the ground state's bands lie at or near their edges, and where its own levels pointed to a narrower gap. So a place that symmetry doesn't fix is usually taken from those bands, and is only rough.", "Coordinates of k are in the reciprocal axes of the conventional cell."], "structure": {"cell": {"a": 9.814, "b": 4.257, "c": 6.966, "beta": 130.63}, "sites": [["In", "2a", 0, 0, 0], ["N", "4i", 0.2928, 0, 0.3019], ["H", "4i", 0.3333, 0, 0.4784], ["H", "8j", 0.1506, 0.3059, 0.7098], ["F", "2b", 0, 0.5, 0], ["F", "4i", 0.0315, 0, 0.7329]], "relaxed_in": "r²SCAN+rVV10", "starting_structure": "a calculated one, made by putting other elements into a structure from the Materials Project or the Crystallography Open Database and relaxing it with the learned potential PET-OMat"}, "values": {"band_gap_eV": 6.18, "gap_type": "indirect", "valence_top_at": "near k = (0, 0.4, 0.5)", "conduction_bottom_at": "Γ", "least_direct_gap_eV": 6.69, "least_direct_gap_at": "Γ", "band_gap_with_spin_orbit_eV": 6.17}, "ground_state": {"method": "r²SCAN+rVV10", "program": "dft", "energy_above_hull_meV_per_atom": 0, "band_gap_eV": 4.97, "magnetic_order": "none"}, "notes_on_the_results": {"notes": ["The gap with spin–orbit coupling is HSE06's, less the 0.01 eV that the coupling takes from the gap in r²SCAN on this structure."], "on_the_method": {"known_error": "In our tests on 19 halides to which it gave over 6 eV, HSE06 was 2 eV narrower than the measured gap on average."}}, "run_times": {"this_property": ["HSE06 single point with band energies (12 atoms, 45 k-points, bands at 6 k-points): 5 s on 16 vCPUs (Intel Xeon).", "r²SCAN single point, 2 runs (12 atoms): 4 s (96 k-points) and 7 s (360 k-points) on 4 vCPUs.", "r²SCAN single point with band energies (12 atoms, 96 k-points, bands at 172 k-points): 6 s on 16 vCPUs (Intel Xeon).", "r²SCAN single point with band energies, 2 runs (12 atoms, 96 k-points): 3 s (bands at 8 k-points) and 5 s (bands at 35 k-points) on 4 vCPUs.", "r²SCAN+SOC single point with band energies (12 atoms, 96 k-points, with a search for the band edges over many further k-points): 4 s on 16 vCPUs (AMD EPYC).", "Together these used 5.3 vCPU-minutes.", "Of these, the runs added for a study of the band edges with spin–orbit coupling (methods run: r²SCAN, r²SCAN+SOC) used 3.9 vCPU-minutes.", "A calculation may also rest on runs that weren't added for it."]}}